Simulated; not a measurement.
{"formula": "IrSbSe", "space_group": "P2_13", "property": "point defect", "of": {"defect": "As on Se's site"}, "method": {"name": "r²SCAN supercell at one k-point, searched from several starting structures in PBEsol, corrected for its size, and set against HSE06's band edges", "program": "VASP 6.6.1, with our DFT code for the band edges and the permittivity, and pydefect 0.10.1 for the correction", "known_error": "Twenty-four acceptors' levels were 0.26 eV from measured ones on average, and mostly too deep; formation energies were 0.5 eV off for Schottky and Frenkel pairs, nearly all in halides, and a like calculation of neutral oxygen vacancies was 0.8 eV off."}, "notes": ["Charges from +1 to −1 were calculated, in a supercell of 48 atoms whose images lie 10.8 Å apart. There, at one mean-value k-point, away from Γ, VASP relaxed six defect structures with PBEsol, and then, with r²SCAN, the best at each charge that the defect held. A relaxation stops, often at its first step in the second functional, once it is predicted to gain under 4 meV more in the first or 8 meV in the second, and that gain is counted. One that runs out of steps may have up to 50 meV left. The size correction (after Kumagai and Oba) uses a static permittivity of 20.", "This method can miss carriers that trap themselves on low-spin Co in its oxides, so it may miss one on Ir here, and a shallow level may in truth be deep.", "Only the nearest neighbours are listed, so longer bonds may be left out.", "The remaining notes are on the crystal's structure and ground state.", "The gap in r²SCAN is typically 20 to 30% too narrow, by our tests."], "caution": "Some of these results are doubtful; see the notes after them.", "values": {"host_band_gap_eV": 1.91, "stable_charges": [0, -1], "transition_levels": [{"charges": "0/-1", "above_valence_band_eV": 0.01, "below_conduction_band_eV": 1.89, "kind": "shallow acceptor"}], "formation_energy_with_fermi_level_at_valence_band_top_eV": {"0": 1.27, "-1": 1.28}, "formation_energy_with_fermi_level_in_mid_gap_eV": 0.33, "growth_for_these_energies": {"favours_the_defect": "most", "chemical_potentials_from_elements_at_0_K_eV": {"As": -0.48, "Se": -0.54}, "in_equilibrium_with": ["solid IrSbAs from Alexandria"]}}, "structure": {"cell": {"a": 6.229}, "sites": [["Ir", "4a", 0.254, 0.254, 0.254], ["Sb", "4a", 0.626, 0.626, 0.626], ["Se", "4a", 0.8703, 0.8703, 0.8703]], "relaxed_in": "r²SCAN", "starting_structure": "a calculated one from the Materials Project"}, "ground_state": {"method": "r²SCAN", "program": "our DFT code", "energy_above_hull_meV_per_atom": 0, "magnetic_order": "none"}, "notes_on_the_results": {"notes": ["Aligned by the mean electrostatic potential, HSE06's valence-band top lies 0.27 eV below r²SCAN's, and its conduction-band bottom 0.17 eV above r²SCAN's, whose gap is 1.47 eV with the supercell's settings. These values leave out spin–orbit coupling, which narrows the ground state's gap by 0.07 eV. Unless it is said below, a deep level stays put while those edges move, so its depth changes by that edge's shift.", "The level (0/−1) is shallow: no deeper state of its hole was found by a search that began in PBEsol, and a hydrogen-like model with a calculated band mass of 0.42 free-electron masses binds it by roughly 0.014 eV.", "At a charge of −1, it has 3 Ir at 2.55 Å and 1 Sb at 2.61 Å, where Se had 3 Ir at 2.57 Å and 1 Sb at 2.64 Å.", "With the Fermi level less than 0.63 eV below the conduction-band bottom its energy is below zero, so it would form until it had pushed the Fermi level back.", "Another form of this crystal is 2 meV per atom lower, so this one may be unstable to a distortion that this supercell can't hold."]}, "run_times": {"this_property": ["Our DFT code, r²SCAN single point (12 atoms, 54 k-points): 10 s on 4 vCPUs (AMD EPYC).", "Our DFT code, HSE06 single point with band energies (12 atoms, 54 k-points, bands at 4 k-points): 95 s on 16 vCPUs (AMD EPYC).", "Our DFT code, r²SCAN single point with band energies (12 atoms, 5×5×5 k-mesh, bands at 4 k-points): 13 s on 4 vCPUs (AMD EPYC).", "Our DFT code, r²SCAN DFPT Γ-point phonons, permittivity and Born charges with their ground state (12 atoms, 54 k-points, further k-points of its own for the field's response): 41 s on 16 vCPUs (AMD EPYC).", "pydefect, finite-size charge corrections, 5 runs: 2 to 3 s each on 4 vCPUs, summing to 13 s.", "Its runs, timed or not, include those on the perfect crystal, and any on an element, but not those behind its hull of competing phases."]}}